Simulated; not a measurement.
{"film": "amorphous In–Ga oxide (In:Ga = 3:1)", "defect": "an oxygen vacancy", "method": "Plane-wave PAW DFT in VASP 6.6.1, with the potentials In_d, Ga_d_GW, Zn, O and H, at 450 eV, in a periodic amorphous cell of about 72 metal atoms, made self-consistent at the one k-point (¼, ¼, ¼). Each run begins with a rough one in PBEsol, which in a charged cell gives a BRMIX warning, as it starts from neutral atoms. Every run is a single point at a structure that r²SCAN relaxed in our DFT code, in a cell that a learned potential had quenched. A defect's structure is a minimum from a search about one site. It needn't be the lowest there, nor its charge the stable one. The cell has one defect for about 100 O, and a uniform background cancels any charge. Its O are matched to the perfect film's by the least movement, which also names any vacant site, and a distance from the defect is from the nearest of that site and its H. r²SCAN and LAK are meta-GGAs, and HSE06 is a screened hybrid. A hyperfine coupling, as ESR or ENDOR sees it, is between the cell's one unpaired electron and a nucleus, with the atoms at rest, scalar relativity and no spin–orbit coupling. It has an isotropic (Fermi contact) part and a dipolar one, and its principal values include both. The core's polarisation is included for O, and left out for the metals. The nuclear g-factors are 5.586 for ¹H, −0.758 for ¹⁷O, 1.231 for ¹¹⁵In, 1.344 for ⁶⁹Ga and 0.350 for ⁶⁷Zn, from PySCF's table. An atom's spin is that within its own sphere, so the atoms' spins add up to less than one, and H's small sphere holds only about 37% of a neutral H atom's. The spread is the share of the atoms over which the spin lies, by the participation ratio of their spins' sizes. The pattern's standard deviation is that in field of all the ESR lines together, resolved splittings included, from the couplings of all the cell's In, Ga and H, taken as those isotopes, over all directions, at a g of 2 and in a much greater field. It isn't one line's width, and where one nucleus gives most of it, ESR may see separate lines. In, Ga and Zn count as bonded to O within 2.65, 2.35 and 2.5 Å, and to H within 2.45, 2.2 and 2.25, and H to O within 1.3.", "film's_making": "The film is modelled by 8 cubic, periodic and stoichiometric cells of 180 atoms, with no surface and no hydrogen of their own. A learned potential cooled each from a melt, at 10 K/ps from 1,900 to 700 K, at no pressure. r²SCAN relaxed the cells to zero pressure, though a cube keeps a shear stress of about 1 GPa, and aged them: it put a vacancy (neutral, and +2) or a proton at each O, or a hydride beside each metal atom, relaxed, undid that and relaxed again, and kept any form that was over 0.04 eV lower with no O–O or metal–metal bond. A wider search can still find lower ones. A sputtered or ALD film isn't made so, and its structure may differ.", "known_errors": "Such a form is almost never the stable one, and many sites have none. Of about 2,100, 99% lay over the mean of the two neighbouring charges in HSE06, and a neutral H atom by 1.7 to 3.2 eV. In eight small radicals in r²SCAN, each element's largest principal values were on average within 3% of those of PySCF with all electrons. In another, whose spin lies in a p orbital of O, r²SCAN's isotropic part there was 50% too large, and HSE06's 4%. At a Zn with spin in its d shell, the core's term that is left out can exceed the isotropic coupling. In six defects' cells in r²SCAN, four k-points moved the largest isotropic coupling by at most 3%, though in three the gap closed, so a larger cell, which wasn't tried, might not hold the electron so. LAK's and HSE06's values are at r²SCAN's structure, and would differ at their own. No second code has repeated a film.", "lab_check": "Against the largest principal values at ten nuclei, of interstitial Zn in ZnSe, H in CaF₂, muonium in MgO and the radicals ZnH, GaO and InO, HSE06's median miss was 5%, with eight within 30%, which passes our bars of 15% and three quarters. r²SCAN's was 5%, and LAK's 6%. But the only Ga and In among them, in GaO and InO, were 46 and 68% too small in HSE06, 30 and 44% in r²SCAN, and 10 and 12% in LAK. We found no measured coupling of a vacancy, or in a film.", "series": "Hyperfine couplings: oxygen vacancies in amorphous In–Ga oxide (In:Ga = 3:1)", "cell": {"name": "cell 2, site 136", "atoms_with_no_defect": "In54 Ga18 O108", "side_Å": 13.36, "film's_density_g/cm³": 6.51}, "charge": "+1", "metals_about_the_vacant_site_in_the_perfect_film": "In3Ga", "atoms_within_4_Å_of_the_defect_or_described_below,_by_their_numbers_in_this_cell,_xyz_in_Å": "the vacant site: 0.00 0.00 0.00; Ga 63: 0.58 -0.03 -1.77; In 12: -0.57 -1.90 0.56; In 9: -2.12 1.07 -0.43; In 51: 1.37 0.21 2.05; O 140: 1.33 -1.77 1.29; O 117: -1.04 0.77 -2.32; O 77: -2.41 -1.10 -0.36; O 107: 1.67 1.42 -1.57; O 166: -1.68 1.85 1.47; O 129: -0.49 0.09 3.13; O 114: 1.58 -1.34 -2.51; O 80: 1.00 2.26 2.23; O 108: -0.78 -3.28 -0.94; O 155: -1.36 3.17 -0.74; O 172: 3.29 0.43 1.23; O 136: -1.84 -2.22 2.15; In 40: 0.02 2.79 -2.46; Ga 58: -2.32 0.74 2.93; In 41: 3.58 1.51 -0.49; Ga 67: -1.11 3.62 1.16; In 4: 2.15 -2.84 3.06", "about_this_form": ["A wider search in r²SCAN has since found a lower form at this site and charge."], "electrons": "one more than O²⁻, OH⁻, H⁻ and H₂ need", "spin's_spread": {"r²SCAN": 0.059, "LAK": 0.054, "HSE06": 0.053}, "atom_with_the_most_spin_in_its_sphere": {"r²SCAN": "Ga 63", "LAK": "Ga 63", "HSE06": "Ga 63"}, "nuclei,_which_are_any_H_and_the_atoms_with_the_most_spin_or_contact_density": [{"nucleus": "⁶⁹Ga of atom 63", "neighbours": "O at 1.81, 1.83 and 1.89 Å; nearest metal In at 2.97 Å", "from_the_defect_Å": 1.86, "in_the_perfect_film": "O at 1.81, 1.83, 1.86 and 1.90 Å; nearest metal In at 2.93 Å", "moved_from_there_Å": 0.12, "spin_in_s,_p_and_d": {"r²SCAN": "0.052 0.072 0.013", "LAK": "0.054 0.074 0.012", "HSE06": "0.052 0.073 0.014"}, "isotropic_coupling_MHz": {"r²SCAN": 991, "LAK": 1025, "HSE06": 977}, "principal_values_MHz": {"r²SCAN": [938, 942, 1094], "LAK": [966, 969, 1139], "HSE06": [924, 927, 1081]}}, {"nucleus": "¹⁷O of atom 140", "neighbours_(and_how_many_O_each_metal_has)": "In at 2.04 Å (4 O), In at 2.12 Å (5 O), In at 2.22 Å (6 O)", "from_the_defect_Å": 2.57, "in_the_perfect_film": "In at 2.06 Å (5 O), In at 2.10 Å (6 O), In at 2.14 Å (6 O)", "moved_from_there_Å": 0.18, "spin_in_s,_p_and_d": {"r²SCAN": "0.006 0.063 0.000", "LAK": "0.006 0.068 0.000", "HSE06": "0.007 0.063 0.000"}, "isotropic_coupling_MHz": {"r²SCAN": -52.0, "LAK": -54.0, "HSE06": -53.8}, "principal_values_MHz": {"r²SCAN": [-39.8, -40.1, -76.0], "LAK": [-42.0, -42.4, -77.5], "HSE06": [-40.9, -41.3, -79.1]}}, {"nucleus": "¹⁷O of atom 117", "neighbours_(and_how_many_O_each_metal_has)": "Ga at 1.89 Å (3 O), In at 2.21 Å (5 O), In at 2.29 Å (6 O), In at 2.37 Å (6 O)", "from_the_defect_Å": 2.66, "in_the_perfect_film": "Ga at 1.90 Å (4 O), In at 2.24 Å (5 O), In at 2.24 Å (6 O), In at 2.30 Å (6 O)", "moved_from_there_Å": 0.13, "spin_in_s,_p_and_d": {"r²SCAN": "0.006 0.055 0.000", "LAK": "0.006 0.059 0.000", "HSE06": "0.007 0.055 0.000"}, "isotropic_coupling_MHz": {"r²SCAN": -55.9, "LAK": -57.0, "HSE06": -56.5}, "principal_values_MHz": {"r²SCAN": [-44.5, -44.7, -78.5], "LAK": [-45.7, -46.0, -79.2], "HSE06": [-44.7, -45.2, -79.5]}}, {"nucleus": "¹¹⁵In of atom 12", "neighbours": "O at 2.04, 2.04, 2.06 and 2.20 Å; nearest metal Ga at 3.20 Å", "from_the_defect_Å": 2.06, "in_the_perfect_film": "O at 2.03, 2.06, 2.06, 2.17 and 2.31 Å; nearest metal In at 3.11 Å", "moved_from_there_Å": 0.09, "spin_in_s,_p_and_d": {"r²SCAN": "0.014 0.020 0.012", "LAK": "0.012 0.021 0.012", "HSE06": "0.018 0.022 0.012"}, "isotropic_coupling_MHz": {"r²SCAN": 418, "LAK": 354, "HSE06": 471}, "principal_values_MHz": {"r²SCAN": [387, 392, 476], "LAK": [321, 323, 417], "HSE06": [438, 441, 534]}}, {"nucleus": "¹¹⁵In of atom 4", "neighbours": "O at 2.15, 2.22, 2.25, 2.26, 2.28 and 2.31 Å; nearest metal In at 3.31 Å", "from_the_defect_Å": 4.7, "in_the_perfect_film": "O at 2.10, 2.19, 2.24, 2.28, 2.29 and 2.33 Å; nearest metal In at 3.31 Å", "moved_from_there_Å": 0.03, "spin_in_s,_p_and_d": {"r²SCAN": "0.004 0.003 0.002", "LAK": "0.003 0.003 0.002", "HSE06": "0.004 0.003 0.002"}, "isotropic_coupling_MHz": {"r²SCAN": 110, "LAK": 93, "HSE06": 100}, "principal_values_MHz": {"r²SCAN": [105, 106, 118], "LAK": [88, 89, 102], "HSE06": [95, 95, 108]}}, {"nucleus": "¹¹⁵In of atom 9", "neighbours": "O at 2.02, 2.10, 2.20, 2.21 and 2.26 Å; nearest metal Ga at 3.16 Å", "from_the_defect_Å": 2.41, "in_the_perfect_film": "O at 2.06, 2.14, 2.21, 2.27, 2.30 and 2.30 Å; nearest metal Ga at 3.10 Å", "moved_from_there_Å": 0.2, "spin_in_s,_p_and_d": {"r²SCAN": "0.002 0.000 0.002", "LAK": "0.001 -0.001 0.002", "HSE06": "0.003 0.000 0.002"}, "isotropic_coupling_MHz": {"r²SCAN": 70.5, "LAK": 32.4, "HSE06": 79.3}, "principal_values_MHz": {"r²SCAN": [66.3, 67.8, 77.5], "LAK": [27.7, 29.6, 39.9], "HSE06": [74.2, 75.9, 87.8]}}], "ESR_pattern's_standard_deviation_mT": {"whole": {"r²SCAN": 61.4, "LAK": 56.6, "HSE06": 64.6}, "without_the_nucleus_that_adds_most": {"r²SCAN": 43.7, "LAK": 39.0, "HSE06": 42.6}}, "run_times": ["r²SCAN single point with spin, and hyperfine couplings, in VASP (179 atoms): 1,654 s on 16 vCPUs (Intel Xeon).", "LAK single point with spin, and hyperfine couplings, in VASP (179 atoms): 3,582 s on 16 vCPUs (AMD EPYC).", "HSE06 single point with spin, and hyperfine couplings, in VASP (179 atoms): 3,080 s on 32 vCPUs (AMD EPYC)."]}